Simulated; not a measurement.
{"formula": "NbWTe4", "space_group": "Cm", "property": "electric field gradients and quadrupole couplings", "method": {"name": "r²SCAN+rVV10", "program": "dft", "known_error": "In our tests on 74 crystals, 83 quadrupole couplings of various elements lay typically 10% from the measured ones, and within 25% four times in five, though small ones can be far off."}, "notes": ["The gradients are for atoms at rest. Vzz is the tensor's principal value of largest size. A coupling is the size of eQVzz/h, for the isotope's tabulated quadrupole moment Q (Stone, IAEA, INDC(NDS)-0833, 2021). A site's number counts its element's sites in the structure's order.", "Spin–orbit coupling is left out, which can move the gradients at and beside W and Te. In our tests it moved some heavy elements' by next to nothing, and Bi's in Bi₂Se₃ by over half.", "At W, Te1, Te2, Te3 and Te4, a coarser mesh of k-points may change the gradient by up to a quarter, or by 0.04 × 10²¹ V/m² where it is small.", "We haven't compared a gradient at W with measurement, so the known error doesn't cover it."], "caution": "Some of these results are doubtful; see the notes after them.", "values": {"sites": {"Nb": {"Vzz_1e21_V_per_m2": -4.08, "asymmetry": 0.39, "Vzz_axis": "towards a neighbouring Te", "isotope": "93Nb", "quadrupole_coupling_size_MHz": 31.5, "highest_NQR_line_MHz": 5.19}, "W": {"Vzz_1e21_V_per_m2": -15.6, "asymmetry": 0.95}, "Te1": {"Vzz_1e21_V_per_m2": 19.3, "asymmetry": 0.77}, "Te2": {"Vzz_1e21_V_per_m2": 13.3, "asymmetry": 0.79}, "Te3": {"Vzz_1e21_V_per_m2": -8.8, "asymmetry": 0.13}, "Te4": {"Vzz_1e21_V_per_m2": 14.7, "asymmetry": 0.94}}}, "structure": {"cell": {"a": 14.502, "b": 3.546, "c": 6.52, "beta": 110.8}, "sites": [["Nb", "2a", 0, 0, 0], ["W", "2a", 0.4858, 0, 0.6293], ["Te", "2a", 0.0956, 0, 0.4746], ["Te", "2a", 0.389, 0, 0.167], ["Te", "2a", 0.6467, 0, 1.0096], ["Te", "2a", 0.8408, 0, 0.6114]], "relaxed_in": "r²SCAN+rVV10", "starting_structure": "a calculated one from the Alexandria database"}, "ground_state": {"method": "r²SCAN+rVV10", "program": "dft", "energy_above_hull_meV_per_atom": 18, "magnetic_order": "none"}, "notes_on_the_results": {"notes": ["By Löwdin's projections, Nb's d orbitals hold 4.40 electrons, and dxy + dx²−y² − (dxz + dyz)/2 − dz² is −0.10, with z along the axis of Vzz. These counts move charge from anions to cations, so they compare only between sites with like neighbours, and to about 0.03 electron. A positive imbalance makes Vzz more positive, but uneven p orbitals, which aren't counted, often outweigh it.", "Where the asymmetry is near 1, Vzz's sign and axis say little."]}, "run_times": {"this_property": ["r²SCAN+rVV10 single point with electric field gradients, 2 runs (6 atoms): 24 s (1,280 k-points) and 40 s (3,000 k-points) on 16 vCPUs (AMD EPYC).", "r²SCAN+rVV10 single point (6 atoms, 648 k-points): 21 s on 16 vCPUs (AMD EPYC).", "Together these used 23 vCPU-minutes."]}}